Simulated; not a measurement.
{"formula": "CrAl3", "space_group": "Pm-3m", "property": "relaxed structure and formation energy", "method": {"name": "r²SCAN", "program": "dft", "known_error": "On magnetic metals in our tests, it missed measured formation enthalpies by 0.08 eV per atom and volumes by 2% on average. Its competing phases and elements may have used any of our builds. Put on one zero, their energies agreed within 0.13 meV per atom in nine of ten, but about one magnetic run in fifty ended in another state."}, "notes": ["A learned potential took the relaxation's first steps, and DFT finished it. No distortion of lower symmetry was looked for, except any that an order of spins or orbitals brings, so the crystal may be unstable against one.", "In our tests the cohesive energies of 22 transition metals missed by 0.4 eV per atom on average, and a compound carries its elements' errors in proportion.", "The states at the Fermi level are averaged over about 0.1 eV.", "The formation energy is relative to antiferromagnetic bcc Cr and fcc Al.", "r²SCAN puts the magnetic metals Cr, Fe and Co too low in energy beside many of their compounds, so one that has been made can seem unstable, most of all where that element is among its competing phases. In our tests, the formation energies of CoSb, Co₂P, Zr₂Co, HfCo₂, FeGe, FeSi and Cr₃Si lay about 0.1 to 0.2 eV per atom above measured ones, but those of Pt's alloys with Cr or Fe (CrPt₃, FePt, FePt₃ and Fe₃Pt) lay about as far below.", "r²SCAN can give a metal moments that are too large, or that the real one lacks, and can choose the wrong order."], "structure": {"cell": {"a": 3.895}, "sites": [["Cr", "1a", 0, 0, 0], ["Al", "3c", 0, 0.5, 0.5]], "relaxed_in": "r²SCAN", "before_relaxation": {"source": "a calculated one from the Open Quantum Materials Database", "space_group": "Pm-3m", "cell": {"a": 3.898}, "sites": [["Cr", "1a", 0, 0, 0], ["Al", "3c", 0, 0.5, 0.5]]}}, "values": {"formation_energy_eV_per_atom": -0.165, "energy_above_hull_meV_per_atom": 35, "cohesive_energy_eV_per_atom": 3.73, "band_gap_eV": 0.0, "states_at_fermi_level_per_eV_per_atom": 0.31, "unenhanced_sommerfeld_coefficient_mJ_per_K2_per_mol_of_atoms": 0.73, "density_g_per_cm3": 3.74, "volume_Å3_per_atom": 14.77, "magnetic_order": "ferromagnetic", "kind_of_order_is_decided_in_this_method": true, "net_moment_μB_per_formula_unit": 2.91, "dimensions_of_bonding": 3, "is_polar": false, "nearest_neighbours_Å": {"Cr–Al": 2.75}, "neighbours": {"Cr": "12 Al at 2.75 Å [cuboctahedron]", "Al": "4 Cr at 2.75 Å and 8 Al at 2.75 Å [cuboctahedron]"}, "shortest_distances_of_other_pairs_Å": {"Cr–Cr": 3.89}, "lowest_mixture_of_other_formulas": [{"formula": "Cr3Al8", "space_group": "C2/m", "share_of_atoms": 0.835, "formation_energy_eV_per_atom": -0.163, "structure_is_by_analogy": true}, {"formula": "Cr7Al45", "space_group": "C2/m", "share_of_atoms": 0.165, "formation_energy_eV_per_atom": -0.088, "structure_is_from": "the Materials Project"}], "energy_above_that_mixture_meV_per_atom": -15}, "measured": ["Measured on CrAl3 (phase not stated): formation enthalpy -12 kcal/mol (298 K)."], "notes_on_the_results": {"notes": ["The hull is built from a list of measured and predicted phases of these elements, in the same method. Most of those were relaxed by a learned potential and then loosely by DFT, which in a few left the potential's cell as it was. Where a further search of such a phase's structure and magnetic order ended lower and lowers the hull, that result counts.", "The crystal lies 35 meV per atom above another structure of this formula, one from the Materials Project in space group I4/mmm. That structure has a formation energy of −0.201 eV per atom and 14.5 Å³ per atom, and is listed with 4 atoms in its primitive cell. On its own mesh of k-points, that structure's gap is zero in r²SCAN."]}, "run_times": {"relaxation_and_ground_state": ["The learned potential PET-OMat, first guess at the structure, which DFT may not use (4 atoms): 7 s on 4 vCPUs (AMD EPYC).", "r²SCAN single point, 9 runs: from 4 s (4 atoms, 1,024 k-points, spin-polarised, light settings) to 12 s (8 atoms, 432 k-points, spin-polarised, light settings) on 4 vCPUs (Intel Xeon), summing to 64 s.", "r²SCAN single point (16 atoms, 256 k-points, spin-polarised, light settings): 7 s on 16 vCPUs (Intel Xeon).", "r²SCAN relaxation, 2 runs (spin-polarised, 5 steps): 9 s (4 atoms, 686 k-points) and 12 s (8 atoms, 7×7×7 k-mesh) on 4 vCPUs (Intel Xeon).", "r²SCAN relaxation, 2 runs (spin-polarised): 7 s (4 atoms, 3,456 k-points, 4 steps) and 7 s (8 atoms, 300 k-points, 6 steps) on 16 vCPUs (Intel Xeon).", "r²SCAN single point with band energies (4 atoms, 3,456 k-points, bands at 140 k-points, spin-polarised): 11 s on 4 vCPUs (Intel Xeon).", "Together these used 12 vCPU-minutes."]}}